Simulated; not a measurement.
{"formula": "ScVO4", "space_group": "I4_1/amd", "property": "point defect", "of": {"defect": "interstitial Sc"}, "method": {"name": "HSE06 supercell at one k-point, with the atoms relaxed from where r²SCAN left them after a search in PBEsol, and corrected for its size, with r²SCAN's changes of energy in a larger supercell of 192 atoms", "program": "VASP 6.6.1, with our DFT code for the band gap and the permittivities, and pydefect 0.10.1 for the correction", "known_error": "This sort of defect wasn't checked systematically, but donors' levels deeper than 0.1 eV were 0.3 eV from measured ones on average, and anion vacancies' 0.5 eV; those tests had no larger supercell and no relaxation in the hybrid."}, "notes": ["Charges from +3 to +1 were calculated, in a supercell of 72 atoms whose images lie 9.6 Å apart. There, at one mean-value k-point, away from Γ, VASP relaxed twelve defect structures with PBEsol, and then, with r²SCAN, the best at each charge that the defect held. A relaxation stops, often at its first step in the second functional, once it is predicted to gain under 4 meV more in the first or 8 meV in the second, and that gain is counted. One that runs out of steps may have up to 50 meV left. The size correction (after Kumagai and Oba) uses a static permittivity of 13 to 28 by axis.", "Where Sc has a partly filled d or f shell, its levels are less sure, since its starting structures and spins are r²SCAN's, and a hybrid too can misplace such a shell.", "Each charge's spin was chosen in PBEsol, at a k-point that splits degenerate levels, so a higher one may be the true one. Only its likeliest places were calculated, so a lower one may have been missed. Only the nearest neighbours are listed, so longer bonds may be left out.", "In such a compound of V, HSE06's gap may be too wide as well as too narrow, and the levels' depths err with it.", "The remaining notes are on the crystal's structure and ground state.", "In our tests on thirteen oxides of pentavalent V, the gap in r²SCAN was from 13% narrower than the measured one to 30% wider, and more often wider."], "caution": "Some of these results are doubtful; see the notes after them.", "structure": {"origin_choice": 2, "cell": {"a": 6.781, "c": 6.116}, "sites": [["Sc", "4a", 0, 0.75, 0.125], ["V", "4b", 0, 0.25, 0.375], ["O", "16h", 0, 0.0571, 0.197]], "relaxed_in": "r²SCAN", "starting_structure": "a measured one from the Crystallography Open Database"}, "values": {"host_band_gap_eV": 4.24, "stable_charges": [3, 2, 1, 0], "further_charges_may_be_stable": true, "transition_levels": [{"charges": "+3/+2", "above_valence_band_eV": 2.44, "below_conduction_band_eV": 1.81}, {"charges": "+2/+1", "above_valence_band_eV": 2.99, "below_conduction_band_eV": 1.25}, {"charges": "+1/0", "above_valence_band_eV": null, "below_conduction_band_eV": null}], "capture_of_a_carrier": {"charge_before": 2, "captures": "hole", "zero_phonon_line_eV": 2.44, "relaxation_energy_eV": 1.3, "mean_phonon_energy_meV": 80, "huang_rhys_factor": 16.3, "classical_barrier_to_nonradiative_capture_eV": 0.25, "emission_peak_if_radiative_eV": 1.14, "emission_width_at_300_K_eV": 0.79}}, "ground_state": {"method": "r²SCAN", "program": "our DFT code", "energy_above_hull_meV_per_atom": 0, "magnetic_order": "none"}, "notes_on_the_results": {"notes": ["VASP then relaxed the perfect cell and three of the defect's structures in HSE06, on the same lattice. The perfect cell's atoms moved by up to 0.01 Å, which gained 0.13 eV, and the defect's structures were given the same moves beforehand. The valence-band top is the perfect cell's highest level, moved by r²SCAN's step from its k-point to the true top. The gap of 4.24 eV is HSE06's by our DFT code on r²SCAN's structure, plus the 0.08 eV by which relaxing widened it at the cell's k-point.", "With r²SCAN, VASP also relaxed the states that are stable or nearly so in a larger supercell, of 192 atoms whose images lie 13.6 Å apart, and corrected them likewise. That changed their energies by +0.03 eV at +3, −0.11 eV at +2 and +0.01 eV at +1. HSE06 wasn't run in that cell, and its energies at those charges are given the same changes. A still larger cell might move a level by up to as much again, either way.", "As the Fermi level rises through the gap, the defect's charge goes from +3 to +2, then +1, then 0. (+3/+2) lies 2.44 eV above the valence-band top and 1.81 eV below the conduction-band bottom. (+2/+1) lies 2.99 eV above the valence-band top and 1.25 eV below the conduction-band bottom. (+1/0) isn't settled: at a charge of 0, a further electron may well be held like the one before it, but this method can't show by how much. It isn't known whether the defect can turn negative.", "Counting from the valence-band top, the study from r²SCAN's energies, in HSE06's gap of 4.16 eV on r²SCAN's structure, has (+3/+2) at 2.76 eV; (+2/+1) at 3.15 eV; (+1/0) not settled.", "At a charge of +3, it has 6 O at 2.01 to 2.16 Å. At a charge of +2, with one unpaired electron and 88% of the atoms' spin on one V, it has 6 O at 1.97 to 2.17 Å. At a charge of +1, with two unpaired electrons and 88% of the atoms' spin on two V, it has 6 O at 2.00 to 2.13 Å.", "The defect's own relaxation in HSE06 gained 0.02 eV at +3, 0.44 eV at +2 and 0.04 eV at +1.", "At a charge of +2 the defect can capture a hole from the valence-band top, which frees 2.44 eV. The atoms then move, by 2.0 amu^½ Å in mass-weighted distance, and give 1.30 eV to phonons, so the emission peaks at 1.14 eV. Of that relaxation, 0.37 eV is the correction for the cell's size, mostly for the ions' polarisation beyond it. The motion and its forces are only those within the cell. By the forces that set off that motion, the phonons' mean energy is 80 meV, and so the Huang–Rhys factor is 16. That makes the band 0.76 eV wide at half its height in the cold, and 0.79 eV at 300 K. The two states' parabolas cross 0.25 eV up, which is the classical barrier to capture without light. Any error in HSE06's gap passes into these energies. Stiff modes rule the phonons' mean energy, so the Huang–Rhys factor is a lower bound. In our one test, HSE06 put the emission of C in GaN 0.6 eV too low."]}, "run_times": {"this_property": ["Our DFT code, r²SCAN single point (12 atoms, 4×4×4 k-mesh): 4 s on 4 vCPUs (Intel Xeon).", "Our DFT code, HSE06 single point (12 atoms, 32 k-points): 7 s on 16 vCPUs (AMD EPYC).", "Our DFT code, r²SCAN single point with band energies (12 atoms, 5×5×5 k-mesh, bands at 4 k-points): 4 s on 4 vCPUs (Intel Xeon).", "Our DFT code, r²SCAN DFPT Γ-point phonons, permittivity and Born charges with their ground state (12 atoms, 4×4×4 k-mesh, further k-points of its own for the field's response): 4 s on one H100 GPU.", "pydefect, finite-size charge corrections, 23 runs: 2 to 4 s each on 4 vCPUs, summing to 57 s.", "Its runs, timed or not, include those on the perfect crystal, and the semilocal search for the defect's structures."]}}